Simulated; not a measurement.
{"formula": "MnFeNiSn", "space_group": "F-43m", "property": "Mössbauer parameters", "of": {"nucleus": "119Sn"}, "method": {"name": "r²SCAN", "program": "dft", "known_error": "In our tests its isomer shifts missed 27 measured ones by 0.12 mm/s on average, and its splittings were typically a quarter off, and too large for tin(II)."}, "notes": ["The parameters are for atoms at rest. Velocities are for the γ ray of 23.87 keV. The splitting has the sign of eQVzz, for the excited level's tabulated quadrupole moment Q of −132 mb (Stone, IAEA, INDC(NDS)-0833, 2021).", "The hyperfine field rests on the calculated magnetic order, leaves out its orbital and dipolar parts, and isn't given as a value. At Sb in Pd₂MnSb it was 15% too large (Phys. Rev. C 13, OSTI 7362589).", "The isomer shift is against CaSnO₃ or SnO₂, from the density at the nucleus by a straight line that is fitted to the measured shifts of 27 sites. How well it ranks similar crystals hasn't been tested.", "Spin–orbit coupling is left out, which can move the gradients at and beside Sn. In our tests it moved some heavy elements' by next to nothing, and Bi's in Bi₂Se₃ by over half.", "The gradients are those of the magnetic state, whose order, uneven filling of the orbitals or slight distortion can give a site a gradient or an asymmetry that the structure's symmetry forbids.", "The remaining notes are on the crystal's structure and ground state.", "r²SCAN puts the magnetic metals Cr, Fe and Co too low in energy beside many of their compounds, so one that has been made can seem unstable, most of all where that element is among its competing phases.", "r²SCAN can give a metal moments that are too large, or that the real one lacks, and can choose the wrong order."], "caution": "The crystal's structure or ground state is in some doubt; see the notes after the results.", "structure": {"cell": {"a": 6.032}, "sites": [["Mn", "4a", 0, 0, 0], ["Fe", "4c", 0.25, 0.25, 0.25], ["Ni", "4d", 0.75, 0.75, 0.75], ["Sn", "4b", 0.5, 0.5, 0.5]], "relaxed_in": "r²SCAN", "starting_structure": "a calculated one from the Open Quantum Materials Database"}, "values": {"sites": {"Sn": {"isomer_shift_mm_per_s": 1.28, "quadrupole_splitting_mm_per_s": 0.01, "Vzz_1e21_V_per_m2": -0.113, "asymmetry": 0, "Vzz_axis": "along ⟨111⟩ (along its bonds to Fe and Ni)", "contact_hyperfine_field_T": null}}}, "ground_state": {"method": "r²SCAN", "program": "dft", "energy_above_hull_meV_per_atom": 97, "magnetic_order": "ferrimagnetic"}, "notes_on_the_results": {"notes": ["At Sn the calculation gives a contact hyperfine field of +22.5 T, counted as positive along the crystal's net spin moment.", "By Löwdin's projections, Sn's valence shell holds 1.42 s and 3.41 p electrons, of which the p orbital along the axis of Vzz holds 1.15 electrons, and the two across it 1.13 each on average. These counts move charge from anions to cations, so they compare only between sites with like neighbours, and to about 0.03 electron. In our tests an imbalance of under 0.2 electron followed the gradient poorly. In a few test crystals an s electron was worth about +3.6 mm/s of shift, and a p electron −0.4.", "The structure's symmetry would allow no gradient at Sn, but the magnetic order, or a distortion too slight to be shown, breaks that symmetry.", "The remaining notes are on the crystal's structure and ground state.", "In its magnetic order, a distortion shifts atoms by up to 0.02 Å, which is averaged out in the structure that is given."]}, "run_times": {"this_property": ["r²SCAN single point with electric field gradients, 2 runs (16 atoms, spin-polarised): 33 s (500 k-points) and 1.7 min (864 k-points) on 16 vCPUs.", "r²SCAN single point (16 atoms, 1,024 k-points, spin-polarised): 55 s on 16 vCPUs (AMD EPYC).", "Together these used 50 vCPU-minutes."]}}